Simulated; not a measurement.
{"formula": "Cu8Zn3Si", "space_group": "P1", "property": "plasma frequency and Fermi velocity", "method": {"name": "r²SCAN", "program": "The DFT code and BoltzTraP2 26.3.1", "known_error": "In our tests on 28 metals, its plasma frequencies missed the measured ones by 13% in the median and were mostly too high, most of all in the magnets Fe and FeSn, at 1.7 and 2.6 times the measured."}, "notes": ["BoltzTraP2 interpolated the bands from 5570 irreducible k-points. The sums over the Fermi surface are at 300 K, without spin–orbit coupling. The plasma frequency is Drude's, unscreened. All electrons are taken to have one mean free path λ, which isn't calculated. Correlations that make electrons heavier are left out."], "values": {"plasma_frequency_eV": 7.02, "rms_fermi_velocity_1e5_m_per_s": 9.26, "resistivity_times_mean_free_path_1e-16_ohm_m2": 9.77, "lowest_plasma_frequency_eV": 6.51, "highest_plasma_frequency_eV": 7.33, "resistivity_times_mean_free_path_along_best_axis_1e-16_ohm_m2": 8.93, "resistivity_times_mean_free_path_along_worst_axis_1e-16_ohm_m2": 11.2}, "structure": {"cell": {"a": 4.425, "b": 5.102, "c": 6.854, "alpha": 78.88, "beta": 78.31, "gamma": 73.7}, "sites": [["Cu", "1a", 0, 0, 0], ["Cu", "1a", 0.0065, 0.1636, 0.3393], ["Cu", "1a", 0.0175, 0.8327, 0.6656], ["Cu", "1a", 0.5006, 0.4981, 0.4985], ["Cu", "1a", 0.508, 0.3234, 0.1744], ["Cu", "1a", 0.5107, 0.6639, 0.83], ["Cu", "1a", 0.5131, 0.1612, 0.8302], ["Cu", "1a", 0.9872, 0.6714, 0.3352], ["Zn", "1a", 0.0058, 0.3356, 0.6679], ["Zn", "1a", 0.0164, 0.4945, 0.0051], ["Zn", "1a", 0.4903, 0.8303, 0.1622], ["Si", "1a", 0.5207, 0.9923, 0.5058]], "relaxed_in": "r²SCAN", "starting_structure": "a calculated one from the Alexandria database"}, "ground_state": {"method": "r²SCAN", "program": "dft", "energy_above_hull_meV_per_atom": 27, "magnetic_order": "none"}, "notes_on_the_results": {"notes": ["The plasma frequency is 7.33 eV at 11° from [110], 7.18 at 16° from [1−11] and 6.51 at 7° from [1−1−1], with a root mean square of 7.02. On their own k-mesh, these sums have 0.26 states per eV and atom at the Fermi level.", "The resistivity times λ is 8.93 × 10⁻¹⁶ Ω m² at 19° from [110], 9.47 at 26° from [1−11] and 11.2 at 10° from [1−1−1], with a harmonic mean of 9.77."]}, "run_times": {"this_property": ["r²SCAN single point with band energies, 15 runs (12 atoms, 315 k-points): from 31 s (bands at 320 k-points) to 74 s (bands at 795 k-points) on 16 vCPUs (AMD EPYC), summing to 12 min.", "BoltzTraP2, band interpolation and Boltzmann transport, 3 runs (12 atoms, 6 bands): from 11 s (244 irreducible k-points) to 25 s (2,018 irreducible k-points) on 4 vCPUs (Intel Xeon), summing to 51 s.", "BoltzTraP2, band interpolation and Boltzmann transport (12 atoms, 6 bands, 5,570 irreducible k-points): 71 s on 32 vCPUs (AMD EPYC).", "Together these used 3.9 vCPU-hours."]}}